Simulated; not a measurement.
{"formula": "La2IrCu", "space_group": "Amm2", "property": "orbital make-up of the electronic states", "method": {"name": "r²SCAN, with Löwdin's projections of the states", "program": "our DFT code", "known_error": "In our tests on 61 crystals, our DFT code and VASP agreed within 0.05 eV on a centre and 1 point on a share nine times in ten, but another choice of orbitals often changes a share by 10 to 60% of itself, and typically moves a centre by 0.1 eV, or by 0.3 for an early metal's d and 0.7 for a metal's p."}, "notes": ["Our DFT code projects the states on free atoms' orbitals, made orthogonal by Löwdin's method, and our own script averages over energy, so counts and shares are approximate.", "A shell's centre is the mean energy of the middle 80% of its filled states, over all its element's atoms, and its marks are the means around their 10% and 90% points. Its count includes its share of the bonds, so a formally empty shell has one too.", "Energies are from the Fermi level, and states are counted down to −12 eV, or −17 for La 5d. A shell may have gaps between its marks, so its centre is a mean and needn't be a level. Weight in a distant band can pull a mark far out, and the centre too.", "Densities of states are of both spins, and are converged to about 5%, except beside narrow peaks and in dips. Those at the Fermi level are averaged over about 0.1 eV, so beside a steep edge they take in its tail.", "The rest of the states lies in shells that aren't named, such as most elements' outer s, or in no orbital, as between the atoms. Most metals' empty p shells aren't projected on, so their neighbours' counts and shares take in part of that weight.", "The d shell of La is wide enough to take in part of the neighbours' states, so its weight in the filled states and at the Fermi level can be too high.", "The f shell of La is empty in the free atom, so its count is mixed in from other states, and its weight in the filled states and at the Fermi level depends much on the projection.", "These states are calculated without spin–orbit coupling, which would split Ir 5d."], "caution": "The crystal's structure or ground state is in some doubt; see the notes after the results.", "structure": {"cell": {"a": 4.478, "b": 4.049, "c": 10.751}, "sites": [["La", "2a", 0, 0, 0], ["La", "2b", 0.5, 0, 0.2736], ["Ir", "2a", 0, 0, 0.7156], ["Cu", "2b", 0.5, 0, 0.5664]], "relaxed_in": "r²SCAN", "starting_structure": "a calculated one from the Open Quantum Materials Database"}, "values": {"filled_shells": {"La 5d": {"electrons_per_atom": 2.2, "centre_eV": -2.27, "lower_mark_eV": -4.3, "upper_mark_eV": -0.2}, "La 4f": {"electrons_per_atom": 0.2, "centre_eV": -1.9, "lower_mark_eV": -3.7, "upper_mark_eV": -0.2}, "Ir 5d": {"electrons_per_atom": 8.1, "centre_eV": -2.36, "lower_mark_eV": -3.7, "upper_mark_eV": -1.5}, "Cu 3d": {"electrons_per_atom": 9.7, "centre_eV": -3.33, "lower_mark_eV": -3.8, "upper_mark_eV": -2.3}}, "states_at_the_fermi_level_per_eV_per_atom": 0.83, "mean_states_per_eV_per_atom_in_ranges_from_the_fermi_level": {"−1.5 to 0 eV": 0.55, "−0.3 to 0 eV": 0.77, "0 to 0.3 eV": 0.88, "0 to 1.5 eV": 0.98}, "shares_at_the_fermi_level_percent": {"La 5d": 60, "Ir 5d": 9, "La 4f": 6, "Cu 3d": 2, "the rest": 23}, "states_at_the_fermi_level_per_eV_per_atom_of_its_element": {"La 5d": 0.99, "La 4f": 0.094, "Ir 5d": 0.3, "Cu 3d": 0.073}}, "ground_state": {"method": "r²SCAN", "program": "our DFT code", "energy_above_hull_meV_per_atom": 39, "magnetic_order": "none"}, "notes_on_the_results": {"notes": ["Within 1.5 eV of the Fermi level the density of states, per eV and atom and averaged over about 0.1 eV, is highest (1.46) at −1.45 eV. It stays above half of that from −2.88 to −1.27 eV, which reaches beyond those 1.5 eV. Within 1.5 eV of the Fermi level it is lowest (0.063) at −1.05 eV.", "The remaining notes are on the crystal's structure and ground state.", "Another structure of this formula, one from OQMD in space group P2_1/m, lies 37 meV per atom below the crystal."]}, "run_times": {"this_property": ["Our DFT code, r²SCAN single point with density of states (4 atoms, 648 k-points, 4,335-point k-mesh for the density of states): 49 s on 16 vCPUs (Intel Xeon)."]}}